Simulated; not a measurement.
{"formula": "KYbSiS4", "space_group": "P2_1", "property": "formation and cohesive energy", "units": {"formation energy": "eV per atom", "cohesive energy": "eV per atom"}, "notes": ["The measured volume is a single paper's, mostly at room temperature, and other papers' can differ from it by 1 or 2%.", "These energies are for 0 K, without zero-point motion, and without spin–orbit coupling unless their method names it.", "The starting structure is a measured one from the Crystallography Open Database, with 14 atoms in the primitive cell.", "Each ground state has the lowest of a few collinear magnetic orders, which needn't be the real crystal's.", "A method without structure_from relaxed the crystal itself. Its time sums all of its runs on this crystal, with any search of magnetic orders. A method with structure_from starts from that ground state, whose runs its time leaves out, and so does one with relaxed_again_from, which then relaxes the crystal by its own method. Runs on elements and free atoms, which many crystals share, are mostly left out too. Machines differ, so like runs' times can differ severalfold. K-points are counted before symmetry."], "notes_on_several_methods": [{"methods": ["LDA", "BLYP", "PBE", "PBEsol", "revPBE", "RPBE", "BEEF-vdW", "optB86b-vdW", "optB88-vdW", "PBE+D3", "rev-vdW-DF2", "revPBE+D3", "rVV10", "vdW-DF-cx", "vdW-DF2", "vdW-DF3-opt2", "revTPSS"], "note": "The ground state's runs didn't search the filling of the open d or f shell, so a state of lower energy, perhaps with a gap, may have been missed."}, {"methods": ["r²SCAN", "r²SCAN+D3", "r²SCAN+D4", "r²SCAN+rVV10", "r²SCAN+rVV10, corrected for spin–orbit coupling", "r²SCAN, corrected for spin–orbit coupling"], "note": "r²SCAN binds trivalent Yb too weakly, by about 0.6 eV for each Yb atom beyond its usual error, and a compound of divalent Yb too weakly as well, in our tests against measurement. It also puts Yb's filled 4f levels too high, which narrows the gap of a compound of divalent Yb or closes it."}], "calculated": {"the local density approximation": [{"method": "LDA", "program": "our DFT code", "notes": ["Its PAW files were made for PBE, and in tests two programs' LDA formation energies typically differed by 0.01 eV per atom, and by 0.02 in oxides."], "values": {"formation energy": -1.318}, "volume_above_measured_percent": -7.9, "magnetic_order": "antiferromagnetic, undecided", "vCPU_hours": 9.9, "longest_run": "Our DFT code, LDA single point with band energies (28 atoms, 140 k-points, bands at 208 k-points, spin-polarised): 6.5 min on 16 vCPUs (AMD EPYC)"}], "GGAs": [{"method": "BLYP", "program": "our DFT code", "values": {"formation energy": -1.291}, "volume_above_measured_percent": 14.2, "magnetic_order": "antiferromagnetic, undecided", "vCPU_hours": 12, "longest_run": "Our DFT code, BLYP single point with band energies (28 atoms, 120 k-points, bands at 150 k-points, spin-polarised): 14 min on 16 vCPUs (Intel Xeon)"}, {"method": "PBE", "program": "VASP 6.6.1", "values": {"formation energy": -1.259}, "volume_above_measured_percent": 5.8, "magnetic_order": "ferromagnetic, undecided"}, {"method": "PBE", "program": "our DFT code", "values": {"formation energy": -1.26}, "volume_above_measured_percent": 6.1, "magnetic_order": "antiferromagnetic, undecided", "vCPU_hours": 10, "longest_run": "Our DFT code, PBE single point with band energies (28 atoms, 120 k-points, bands at 196 k-points, spin-polarised): 12 min on 16 vCPUs (AMD EPYC)"}, {"method": "PBEsol", "program": "our DFT code", "values": {"formation energy": -1.287}, "volume_above_measured_percent": -1.2, "magnetic_order": "ferromagnetic, undecided", "vCPU_hours": 5.8, "longest_run": "Our DFT code, PBEsol relaxation (14 atoms, 120 k-points, spin-polarised, 19 steps): 4.9 min on 16 vCPUs (AMD EPYC)"}, {"method": "PBEsol", "program": "VASP 6.6.1", "values": {"formation energy": -1.286}, "volume_above_measured_percent": -1.3, "magnetic_order": "ferromagnetic, undecided"}, {"method": "revPBE", "program": "our DFT code", "values": {"formation energy": -1.21}, "volume_above_measured_percent": 12.6, "magnetic_order": "antiferromagnetic, undecided", "vCPU_hours": 9.3, "longest_run": "Our DFT code, revPBE single point (28 atoms, 120 k-points, spin-polarised): 5.7 min on 16 vCPUs (Intel Xeon)"}, {"method": "RPBE", "program": "our DFT code", "values": {"formation energy": -1.206}, "volume_above_measured_percent": 14.0, "magnetic_order": "antiferromagnetic, undecided", "vCPU_hours": 8.4, "longest_run": "Our DFT code, RPBE single point with band energies (28 atoms, 120 k-points, bands at 150 k-points, spin-polarised): 5.7 min on 16 vCPUs (AMD EPYC)"}], "GGAs with dispersion forces": [{"method": "BEEF-vdW", "program": "VASP 6.6.1", "values": {"formation energy": -1.289}, "volume_above_measured_percent": 7.2, "magnetic_order": "ferromagnetic, undecided"}, {"method": "optB86b-vdW", "program": "VASP 6.6.1", "values": {"formation energy": -1.336}, "volume_above_measured_percent": -0.8, "magnetic_order": "ferromagnetic, undecided"}, {"method": "optB88-vdW", "program": "VASP 6.6.1", "values": {"formation energy": -1.364}, "volume_above_measured_percent": 0.9, "magnetic_order": "ferromagnetic, undecided"}, {"method": "PBE+D3", "program": "our DFT code", "values": {"formation energy": -1.328}, "volume_above_measured_percent": -2.0, "magnetic_order": "ferromagnetic, undecided", "vCPU_hours": 7.7, "longest_run": "Our DFT code, PBE+D3 relaxation (14 atoms, 120 k-points, spin-polarised, 17 steps): 10 min on 16 vCPUs (Intel Xeon)"}, {"method": "rev-vdW-DF2", "program": "VASP 6.6.1", "values": {"formation energy": -1.323}, "volume_above_measured_percent": -0.4, "magnetic_order": "ferromagnetic, undecided"}, {"method": "revPBE+D3", "program": "our DFT code", "values": {"formation energy": -1.358}, "volume_above_measured_percent": -3.6, "magnetic_order": "ferromagnetic, undecided", "vCPU_hours": 8.3, "longest_run": "Our DFT code, revPBE+D3 relaxation (14 atoms, 120 k-points, spin-polarised, 19 steps): 7.3 min on 16 vCPUs (AMD EPYC)"}, {"method": "rVV10", "program": "VASP 6.6.1", "values": {"formation energy": -1.319}, "volume_above_measured_percent": 1.6, "magnetic_order": "ferromagnetic, undecided"}, {"method": "vdW-DF-cx", "program": "VASP 6.6.1", "values": {"formation energy": -1.328}, "volume_above_measured_percent": -1.5, "magnetic_order": "ferromagnetic, undecided"}, {"method": "vdW-DF2", "program": "VASP 6.6.1", "values": {"formation energy": -1.365}, "volume_above_measured_percent": 9.1, "magnetic_order": "antiferromagnetic, undecided"}, {"method": "vdW-DF3-opt2", "program": "VASP 6.6.1", "values": {"formation energy": -1.326}, "volume_above_measured_percent": -1.7, "magnetic_order": "ferromagnetic, undecided"}], "meta-GGAs": [{"method": "LAK", "program": "VASP 6.6.1", "values": {"formation energy": -1.505}, "volume_above_measured_percent": 2.8, "magnetic_order": "ferromagnetic, undecided"}, {"method": "MS2", "program": "VASP 6.6.1", "values": {"formation energy": -1.421}, "volume_above_measured_percent": 2.3, "magnetic_order": "ferromagnetic, undecided"}, {"method": "revTPSS", "program": "VASP 6.6.1", "notes": ["In our tests this functional took one or more elements, which it isn't run on, to energies that seem too low by over 0.1 eV per atom. A compound could do the same."], "values": {"formation energy": -1.366}, "volume_above_measured_percent": 3.6, "magnetic_order": "antiferromagnetic, undecided"}, {"method": "r²SCAN", "program": "our DFT code", "values": {"formation energy": -1.502, "cohesive energy": 4.27}, "volume_above_measured_percent": 2.3, "magnetic_order": "antiferromagnetic", "vCPU_hours": 8.2, "longest_run": "Our DFT code, r²SCAN relaxation (14 atoms, 120 k-points, spin-polarised, 16 steps): 8.3 min on 16 vCPUs (AMD EPYC)"}, {"method": "r²SCAN", "program": "VASP 6.6.1", "values": {"formation energy": -1.508, "cohesive energy": 4.27}, "volume_above_measured_percent": 2.8, "magnetic_order": "antiferromagnetic"}, {"method": "r²SCAN+D3", "program": "our DFT code", "values": {"formation energy": -1.527}, "volume_above_measured_percent": -1.1, "magnetic_order": "antiferromagnetic", "vCPU_hours": 11, "longest_run": "Our DFT code, r²SCAN+D3 relaxation (14 atoms, 120 k-points, spin-polarised, 16 steps): 14 min on 16 vCPUs (AMD EPYC)"}, {"method": "r²SCAN+D4", "program": "our DFT code", "values": {"formation energy": -1.511}, "volume_above_measured_percent": 0.1, "magnetic_order": "antiferromagnetic", "vCPU_hours": 8.5, "longest_run": "Our DFT code, r²SCAN+D4 relaxation (14 atoms, 120 k-points, spin-polarised, 15 steps): 7.2 min on 16 vCPUs (AMD EPYC)"}, {"method": "r²SCAN+rVV10", "program": "our DFT code", "values": {"formation energy": -1.517, "cohesive energy": 4.41}, "volume_above_measured_percent": -0.7, "magnetic_order": "antiferromagnetic", "vCPU_hours": 23, "longest_run": "Our DFT code, r²SCAN+rVV10 relaxation (14 atoms, 120 k-points, spin-polarised, 17 steps): 33 min on 16 vCPUs (Intel Xeon)"}, {"method": "SCAN", "program": "VASP 6.6.1", "values": {"formation energy": -1.49}, "volume_above_measured_percent": 0.4, "magnetic_order": "antiferromagnetic"}, {"method": "r²SCAN+rVV10, corrected for spin–orbit coupling", "program": "our DFT code", "structure_from": "r²SCAN+rVV10", "spin_orbit_shift_from": {"formation energy": "r²SCAN+rVV10+SOC in our DFT code"}, "values": {"formation energy": -1.528}, "vCPU_hours": 24, "longest_run": "Our DFT code, r²SCAN+rVV10+SOC single point with band energies (28 atoms, 24 k-points, with a search for the band edges over many further k-points): 76 min on 16 vCPUs (AMD EPYC)"}, {"method": "r²SCAN, corrected for spin–orbit coupling", "program": "our DFT code", "structure_from": "r²SCAN", "spin_orbit_shift_from": {"formation energy": "r²SCAN+SOC in our DFT code"}, "values": {"formation energy": -1.514}, "vCPU_hours": 19, "longest_run": "Our DFT code, r²SCAN+SOC single point with band energies (28 atoms, 24 k-points, with a search for the band edges over many further k-points): 62 min on 16 vCPUs (AMD EPYC)"}], "hybrid functionals": [{"method": "B3LYP", "program": "our DFT code", "values": {"formation energy": -1.436}, "volume_above_measured_percent": 8.5, "magnetic_order": "antiferromagnetic, undecided", "vCPU_hours": 165, "longest_run": "Our DFT code, B3LYP relaxation (28 atoms, 15 k-points, spin-polarised, 8 steps): 3.0 h on 32 vCPUs (Intel Xeon)"}, {"method": "HSE06", "program": "our DFT code", "values": {"formation energy": -1.443}, "volume_above_measured_percent": 2.8, "magnetic_order": "antiferromagnetic, undecided", "vCPU_hours": 126, "longest_run": "Our DFT code, HSE06 relaxation (28 atoms, 15 k-points, spin-polarised, 6 steps): 2.2 h on 32 vCPUs (AMD EPYC)"}, {"method": "HSE06+D3", "program": "our DFT code", "values": {"formation energy": -1.54}, "volume_above_measured_percent": -5.5, "magnetic_order": "antiferromagnetic, undecided", "vCPU_hours": 160, "longest_run": "Our DFT code, HSE06+D3 relaxation (28 atoms, 15 k-points, spin-polarised, 7 steps): 2.8 h on 32 vCPUs (AMD EPYC)"}, {"method": "HSEsol", "program": "our DFT code", "values": {"formation energy": -1.471}, "volume_above_measured_percent": -1.4, "magnetic_order": "antiferromagnetic, undecided", "vCPU_hours": 172, "longest_run": "Our DFT code, HSEsol relaxation (14 atoms, 30 k-points, spin-polarised, 8 steps): 3.0 h on 16 vCPUs (Intel Xeon)"}, {"method": "PBE0", "program": "our DFT code", "values": {"formation energy": -1.458}, "volume_above_measured_percent": 2.7, "magnetic_order": "antiferromagnetic, undecided", "vCPU_hours": 136, "longest_run": "Our DFT code, PBE0 relaxation (28 atoms, 15 k-points, spin-polarised, 7 steps): 1.8 h on 32 vCPUs (AMD EPYC)"}, {"method": "r²SCAN0", "program": "our DFT code", "values": {"formation energy": -1.651}, "volume_above_measured_percent": 0.7, "magnetic_order": "antiferromagnetic, undecided", "vCPU_hours": 183, "longest_run": "Our DFT code, r²SCAN0 relaxation (28 atoms, 15 k-points, spin-polarised, 7 steps): 3.1 h on 32 vCPUs (Intel Xeon)"}, {"method": "r²SCANh", "program": "our DFT code", "values": {"formation energy": -1.555}, "volume_above_measured_percent": 1.4, "magnetic_order": "antiferromagnetic, undecided", "vCPU_hours": 70, "longest_run": "Our DFT code, r²SCANh relaxation (28 atoms, 15 k-points, spin-polarised, 6 steps): 57 min on 32 vCPUs (AMD EPYC)"}, {"method": "HSE06, corrected for spin–orbit coupling", "program": "our DFT code", "structure_from": "HSE06", "spin_orbit_shift_from": {"formation energy": "r²SCAN+SOC in our DFT code"}, "values": {"formation energy": -1.455}, "vCPU_hours": 55, "longest_run": "Our DFT code, r²SCAN+SOC single point with band energies (28 atoms, 24 k-points, with a search for the band edges over many further k-points): 3.1 h on 16 vCPUs (Intel Xeon)"}]}, "without_a_value": [{"methods": ["AM05 in VASP"], "why": "It ran, and gave no value of this that we count. Its report says: Elemental S couldn't be calculated in AM05, so there is no formation energy."}, {"methods": ["r²SCAN-L in VASP"], "why": "It gave no result. The electrons did not reach self-consistency."}, {"methods": ["OFR2 in VASP"], "why": "Our set-up doesn't run it."}]}